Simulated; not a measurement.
{"formula": "BaSrAg2P2", "space_group": "P-3m1", "property": "phonon spectrum", "method": {"name": "harmonic phonons by finite displacements in r²SCAN+rVV10", "program": "The DFT code for the forces and phonopy 4.13 for the interpolation, with our own scripts for the force constants and sums", "known_error": "In our tests of r²SCAN on insulators without moments, the highest optical frequency at Γ, without any longitudinal shift, was typically 1.3% from the measured one (91 crystals) and the entropy at 298 K 1.2% (62), with nine in ten within about 6 and 4%, but one soft polar mode was 30% too low."}, "notes": ["The force constants are from frozen waves at 4 distinct wavevectors, on a superlattice that is at least 8 Å across.", "The LO–TO splitting is from Born charges and ε∞ found by perturbation theory with r²SCAN.", "The optical frequencies at Γ are without the shift of the longitudinal modes.", "On a superlattice under 10 Å across the displacements may be off by 5% or more, since it has few of the long waves on which they rest.", "The sums over the modes are given whether or not the crystal survives to each temperature, and leave out anharmonicity and thermal expansion.", "An instability between the calculated wavevectors could be missed, as could a weak one to a uniform strain.", "The Debye temperature is that of a Debye spectrum with the same mean frequency, and can lie far from the usual one, which rests on the sound waves.", "The dispersion's lines are in the reciprocal axes of the conventional cell, and run from Γ up to the wave that doubles the primitive cell. A point with * is interpolated, which is least sure for the lowest branches, and can make a real mode imaginary. At ζ = 0 the longitudinal modes have their shift for that direction. On a superlattice under 10 Å across, a low mode with * can be off by half or more, as one was in our test of HfVGe."], "caution": "The crystal's structure or ground state is in some doubt; see the notes after the results.", "structure": {"cell": {"a": 4.438, "c": 8.542}, "sites": [["Ba", "1a", 0, 0, 0], ["Sr", "1b", 0, 0, 0.5], ["Ag", "2d", "1/3", "2/3", 0.2653], ["P", "2d", "1/3", "2/3", 0.7391]], "relaxed_in": "r²SCAN+rVV10", "starting_structure": "a calculated one from the Open Quantum Materials Database"}, "values": {"has_imaginary_modes": false, "highest_frequency_cm-1": 288, "optical_frequencies_at_gamma_cm-1": [78, 78, 80, 80, 87, 103, 116, 116, 125, 158, 183, 227, 227, 237, 237], "highest_longitudinal_frequency_at_gamma_cm-1": 271, "frequencies_at_zone_boundary_cm-1": {"A": [45, 45, 47, 47, 62, 69, 94, 94, 114, 114, 118, 125, 199, 211, 232, 232, 233, 233], "M": [57, 66, 80, 82, 84, 91, 94, 110, 112, 114, 131, 136, 137, 146, 266, 267, 280, 288], "L": [71, 72, 75, 75, 80, 88, 91, 110, 113, 123, 126, 129, 141, 145, 265, 268, 284, 285]}, "dispersion_cm-1": {"(ζ, 0, 0)": {"ζ = 0": [0, 0, 0, 78, 78, 80, 81, 87, 103, 116, 122, 125, 158, 183, 227, 237, 237, 271], "ζ = 1/8*": [28, 29, 50, 74, 78, 82, 84, 97, 105, 114, 121, 124, 153, 173, 233, 242, 246, 273], "ζ = 1/4*": [51, 52, 69, 79, 83, 87, 92, 104, 108, 111, 123, 125, 146, 155, 248, 252, 263, 279], "ζ = 3/8*": [59, 63, 75, 80, 84, 86, 101, 109, 110, 112, 129, 134, 141, 143, 261, 262, 276, 286], "ζ = 1/2": [57, 66, 80, 82, 84, 91, 94, 110, 112, 114, 131, 136, 137, 146, 266, 267, 280, 288]}, "(ζ, ζ, 0)": {"ζ = 0": [0, 0, 0, 78, 78, 80, 81, 87, 103, 116, 122, 125, 158, 183, 227, 237, 237, 271], "ζ = 1/6*": [57, 59, 67, 81, 82, 86, 101, 105, 105, 117, 124, 125, 143, 150, 253, 256, 267, 281], "ζ = 1/4*": [64, 70, 76, 76, 86, 92, 99, 104, 117, 122, 131, 136, 137, 139, 268, 268, 279, 285], "ζ = 1/3*": [68, 68, 74, 89, 89, 89, 90, 114, 114, 121, 136, 136, 138, 138, 273, 273, 282, 285], "ζ = 1/2": [57, 66, 80, 82, 84, 91, 94, 110, 112, 114, 131, 136, 137, 146, 266, 267, 280, 288]}, "(0, 0, ζ)": {"ζ = 0": [0, 0, 0, 78, 78, 80, 80, 87, 108, 116, 116, 150, 183, 217, 227, 227, 237, 237], "ζ = 1/8*": [12, 12, 18, 72, 72, 85, 85, 86, 109, 116, 116, 146, 185, 216, 228, 228, 237, 237], "ζ = 1/4*": [24, 24, 36, 64, 64, 82, 90, 90, 111, 115, 115, 139, 191, 214, 229, 229, 236, 236], "ζ = 3/8*": [35, 35, 52, 56, 56, 76, 93, 93, 115, 115, 115, 130, 196, 212, 231, 231, 235, 235], "ζ = 1/2": [45, 45, 47, 47, 62, 69, 94, 94, 114, 114, 118, 125, 199, 211, 232, 232, 233, 233]}}, "density_of_states": {"bin_width_cm-1": 20, "percent_of_modes": [0, 1, 4, 17, 18, 15, 16, 7, 1, 0, 0, 1, 5, 11, 5]}, "mean_frequency_cm-1": 138, "mean_frequency_by_element_cm-1": {"Ba": 89, "Sr": 113, "Ag": 98, "P": 215}, "debye_temperature_of_the_mean_frequency_K": 265, "widest_gap_cm-1": 10, "branch_groups": [{"branches": 14, "range_cm-1": [0, 217], "kinetic_energy_percent": {"Ag": 41, "Ba": 21, "Sr": 21, "P": 16}}, {"branches": 4, "range_cm-1": [227, 288], "kinetic_energy_percent": {"P": 93}}], "zero_point_energy_meV_per_atom": 25.7, "vibrational_free_energy_meV_per_atom": {"50 K": 25, "100 K": 19, "200 K": -5, "298 K": -40, "600 K": -191, "1000 K": -452}, "vibrational_entropy_J_per_K_mol_atoms": {"50 K": 5.4, "100 K": 15.4, "200 K": 29.7, "298 K": 39.0, "600 K": 56.0, "1000 K": 68.6}, "isochoric_heat_capacity_J_per_K_mol_atoms": {"50 K": 10.4, "100 K": 18.0, "200 K": 22.6, "298 K": 23.8, "600 K": 24.7, "1000 K": 24.8}, "isochoric_specific_heat_at_298_K_J_per_g_K": 0.284, "mean_on_site_force_constant_N_per_m": {"Ba": 70, "Sr": 71, "Ag": 72, "P": 93}, "rms_displacement_along_one_axis_at_298_K_Å": {"Ba": 0.094, "Sr": 0.095, "Ag": 0.102, "P": 0.098}, "rms_displacement_along_one_axis_at_0_K_Å": {"Ba": 0.039, "Sr": 0.043, "Ag": 0.043, "P": 0.055}, "rms_displacement_by_axis_at_298_K_Å": {"Ba": {"c": 0.093, "perpendicular to c": 0.095}, "Sr": {"c": 0.091, "perpendicular to c": 0.097}, "Ag": {"c": 0.11, "perpendicular to c": 0.097}, "P": {"c": 0.122, "perpendicular to c": 0.083}}}, "ground_state": {"method": "r²SCAN+rVV10", "program": "dft", "energy_above_hull_meV_per_atom": 0, "magnetic_order": "none"}, "notes_on_the_results": {"notes": ["The zone's boundary is listed only where a wave doubles the cell. The softest mode there has 55% of its kinetic energy on Ba and 36% on Ag, and moves the atoms mostly perpendicular to c. Ba moves furthest.", "The remaining notes are on the crystal's structure and ground state.", "In r²SCAN+rVV10, a gap as narrow as this crystal's is often half the real one, or less."]}, "run_times": {"this_property": ["r²SCAN+rVV10 single point (6 atoms, 576 k-points): 15 s on 4 vCPUs (AMD EPYC).", "r²SCAN+rVV10 single point, 25 runs: from 12 s (6 atoms, 576 k-points) to 37 s (12 atoms, 288 k-points) on 16 vCPUs (AMD EPYC), summing to 11 min.", "r²SCAN DFPT permittivity and Born charges with their ground state (6 atoms, 375 k-points, further k-points of its own for the field's response): 32 s on 16 vCPUs (AMD EPYC).", "phonopy, phonon spectrum and thermal properties from given force constants (6 atoms): 2 s on 4 vCPUs (AMD EPYC).", "phonopy, phonon density of states from given force constants (6 atoms): 2 s on 4 vCPUs (AMD EPYC).", "phonopy, phonon dispersion from given force constants (6 atoms): 2 s on 4 vCPUs (AMD EPYC).", "Together these used 3.2 vCPU-hours."]}}